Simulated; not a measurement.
{"fragment": "Sc", "formula": "Sc", "face": "Al₃Sc(111)", "about": "Part of a network of reactions for the thermal atomic layer deposition of Al3Sc on itself. The slab was cut from the crystal at rev-vdW-DF2's lattice (a = 4.094 Å), and is 7.3 Å thick, with its lowest 50% of atoms held and Al and Sc outermost. In rev-vdW-DF2 it had the lowest surface energy of 9 endings of 5 low-index faces that aren't polar, each in its smallest cell, at chemical potentials midway between those of the film's equilibria with its two neighbouring solids. In rev-vdW-DF2's tests of this slab with Cl, CO and an adatom, a finer k-mesh than the energies' moved an energy of adsorption by up to 0.03 eV (2.3%), a wider cell (where the site was the same) by 0.04 eV (2.8%), and more held layers by 0.11 eV (7.6%), where the percentages are of those energies' mean size.", "method": "Plane-wave PAW DFT. rev-vdW-DF2 made the structures and vibrations, from starts that learned potentials proposed, and r²SCAN+rVV10, optB88-vdW and RPBE are single points on those structures. optB88-vdW is close kin to rev-vdW-DF2, so their agreement shows little, and RPBE has no dispersion, so it binds large fragments too weakly. A star marks what is adsorbed. Each fragment is alone in its cell on a clean face, where a film that grows is crowded and rough. Energies are electronic, with no zero-point energy unless they say so. The slab is Al48Sc16, with its lowest 32 atoms held, in a cell of 1.16 nm² by 22.5 Å, with a dipole correction. Its k-mesh is 2×2 shifted for structures and 3×3 shifted for energies, which are extrapolated from a Gaussian smearing of 0.2 eV. Each energy had a search for lower electronic states. rev-vdW-DF2's also tested for a magnet, and the other methods have spin only where it found one. Free molecules and solids were relaxed in rev-vdW-DF2 too, in cells and meshes of their own, and each method has one cutoff for them and the slab. Atoms count as bonded within 1.22 times the sum of their covalent radii plus 0.1 Å, and hollows of different stacking aren't told apart. Wavenumbers are with the slab held still, so by the reduced mass the stretch of a bond to one of its atoms is too low, by up to about half where that atom is much the lighter.", "search": "The learned potential PET-MAD relaxed 32 starts, which were made by docking it at random sites. Another learned potential relaxed 48 more starts. DFT relaxed 3 of the proposed structures.", "known_errors": ["Against 9 binding energies of H, O and small molecules on Ru, Rh and Ir, derived from measurements, the mean absolute error was 0.33 eV (29% of the mean size) in rev-vdW-DF2, 0.49 (43%) in r²SCAN+rVV10, 0.33 (29%) in optB88-vdW and 0.29 (25%) in RPBE. In rev-vdW-DF2, all of them were too strong. RPBE's error is mostly that of NH₃ and two alkanes, which it binds too weakly or not at all. In rev-vdW-DF2, 7 differences between them of over 0.2 eV (0.61 on average) were 25% off, and 100% had the right sign. So rev-vdW-DF2 missed our pass mark (0.2 eV and 25%, with differences under 50% off and 85% right in sign). Trends between faces are barely tested. No measured case had a halogen, a precursor or a large ligand, or was on Mo or a compound.", "A random 75 early fragments were searched again, about three times as hard and from another seed. In rev-vdW-DF2 that found a state over 0.1 eV lower (3% of a mean formation energy) in 6 of them, by at most 0.8 eV. The larger ones among them had had about 50 to 65 starts on PET-MAD, where later ones have 112."], "formation_energy_eV": {"reaction": "Sc(solid) → Sc*", "rev-vdW-DF2": 0.43, "r²SCAN+rVV10": 0.4, "optB88-vdW": 0.45, "RPBE": 0.41, "range": "0.05 eV, 12% of their mean size (0.05 eV without RPBE)", "signs": "agree"}, "in_rev-vdW-DF2": {"bonded": "Sc to 3 Al", "bonds_to_the_slab_Å": {"Sc1–Al(s)": [2.72, 2.72, 2.74]}, "bader_charge_e": 0.86, "work_function_eV": {"clean": 4.43, "with_it": 3.62}, "largest_move_of_a_slab_atom_Å": 0.2, "wavenumbers_cm-1": "118 120 213", "poses_and_their_eV_above_it_on_the_structures_mesh": [["Sc to 3 Al", 0.0], ["Sc to 3 Al", 0.1]], "structure_Å": "Sc1 0.00 0.00 1.87; Al(s) -0.03 -1.85 -0.14; Al(s) -1.63 0.94 -0.12; Al(s) 1.58 0.95 -0.14"}, "run_times": ["a search for a fragment's poses with the learned potential PET-MAD (65 atoms): 49 s on 16 vCPUs (AMD EPYC).", "relaxations with a learned potential, and not DFT (65 atoms): 4 s on one shared H100.", "rev-vdW-DF2 relaxation of a slab, 4 runs (64 to 65 atoms): 17 to 75 s each on 16 vCPUs (AMD EPYC).", "rev-vdW-DF2 single point on a slab, with a search for lower electronic states, 3 runs (64 to 65 atoms): 12 to 253 s each on 16 vCPUs (AMD EPYC).", "r²SCAN+rVV10 single point on a slab, with a search for lower electronic states, 2 runs (64 to 65 atoms): 69 to 109 s each on 16 vCPUs (AMD EPYC).", "optB88-vdW single point on a slab, with a search for lower electronic states, 2 runs (64 to 65 atoms): 29 to 31 s each on 16 vCPUs (AMD EPYC).", "RPBE single point on a slab, with a search for lower electronic states, 2 runs (64 to 65 atoms): 25 to 31 s each on 16 vCPUs (AMD EPYC).", "rev-vdW-DF2 force constants of an adsorbate by finite differences in the DFT code (65 atoms): 65 s on 16 vCPUs (AMD EPYC)."]}